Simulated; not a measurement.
{"formula": "BiMnO3", "space_group": "C2/c", "property": "refractive index and optical absorption", "method": {"name": "r²SCAN+U by independent particles, moved to HSE06's gap, without excitons, local fields, phonons or spin–orbit coupling", "program": "dft", "known_error": "We have no test on magnets, and in our tests on 54 other crystals with direct gaps over 1.2 eV, it missed the refractive index measured below the gap by 3% on average."}, "notes": ["Spin–orbit coupling, which is left out, may change the gap and this spectrum.", "HSE06 can hold up moments and open a false gap in a compound that is really a metal, as many with one d electron or a mixed valence are.", "The onsets share the error of HSE06's gap. In our tests on 44 magnetic insulators of 3d metals, HSE06 missed the measured gap, mostly an edge of absorption, by 0.7 eV on average, and was usually too wide.", "Coordinates of k are in the reciprocal axes of the conventional cell.", "The remaining notes are on the crystal's structure and ground state.", "The ground state's two gaps alone don't show whether spin–orbit coupling has inverted the bands.", "In our tests on oxides, the gap in r²SCAN with a U missed measured ones by 0.5 eV on average, and was about as often too wide as too narrow.", "r²SCAN+U can choose the wrong magnetic order, or give one to a crystal that really has none."], "caution": "Some of these results are doubtful; see the notes after them.", "structure": {"cell": {"a": 9.582, "b": 5.634, "c": 9.891, "beta": 110.74}, "sites": [["Bi", "8f", 0.1366, 0.2163, 0.626], ["Mn", "4c", 0.25, 0.25, 0], ["Mn", "4e", 0, 0.2131, 0.25], ["O", "8f", 0.0981, 0.173, 0.0813], ["O", "8f", 0.1465, 0.4323, 0.3685], ["O", "8f", 0.147, 0.0455, 0.8358]], "relaxed_in": "r²SCAN+U (U = 1.7 eV on Mn)", "starting_structure": "a calculated one from the Materials Project"}, "values": {"refractive_index_at_long_wavelengths": 2.67, "electronic_permittivity": 7.13, "refractive_index_at_589_nm": 2.98, "refractive_index_at_589_nm_by_polarisation": {"at 23° from c": 2.83, "along b": 2.99, "at 44° from a": 3.11}, "birefringence_at_long_wavelengths": 0.099, "birefringence_at_589_nm": 0.284, "abbe_number": null, "onset_of_direct_absorption_at_1_per_μm_eV": 1.71, "onset_above_band_gap_eV": 0.06, "onset_of_direct_absorption_at_10_per_μm_eV": 2.28, "direct_absorption_at_589_nm_per_μm": 7.8, "efficiency_of_an_ideal_solar_cell_0.5_μm_thick_by_direct_absorption_percent": 27.4}, "ground_state": {"method": "r²SCAN+U", "program": "dft", "energy_above_hull_meV_per_atom": 23, "magnetic_order": "ferromagnetic"}, "notes_on_the_results": {"notes": ["Every transition is moved up by 1.35 eV, which makes the least direct gap 1.71 eV, as in HSE06. The band gap in HSE06 is 1.66 eV, and without phonons nothing is absorbed between the two.", "The transition across r²SCAN+U's least direct gap, at a point near k = (0, 0.35, 0), is weak: its Kane energy 2|p|²/m is 0.16 eV, as a mean over polarisations. No transition at that point up to 3.0 eV higher has a mean Kane energy of 1 eV.", "The polarisations' onsets lie close together: their spread, from where one reaches 1 per μm to where all do, is 0.07 eV.", "Up to 9 eV, the mean ε₂, smoothed, has peaks of 6.0 at 2.8 eV and 9.4 at 6.9 eV.", "Light of 589 nm lies above the direct gap, so the index there is the real part of a complex one, which we haven't tested and which can change fast with the wavelength. The mean index rises by 0.1382 from 656 to 486 nm, for an Abbe number of 14.3, which doesn't count, since the crystal absorbs at or near those wavelengths.", "Sunlight (AM1.5G) offers 23.8 mA/cm² above the band gap of 1.66 eV, of which a film 500 nm thick on a mirror, with no reflection at its front, absorbs 21.9 by direct transitions. With only the radiative loss of a perfect absorber with that gap, a film's efficiency would be 27.4%. That is as uncertain as the absorption near the edge.", "The shift exceeds the gap that it corrects, so the strength of the absorption near the edge is uncertain. Where that absorption is strong, the index is uncertain too, even at long wavelengths. In a magnet one shift for all transitions is crude, and those within an ion's own shell, which colour many such crystals, are missing. With Bi, spin–orbit coupling could lower the edge by as much as 1.2 eV. If p, d or f levels of Bi form a band edge, spin–orbit coupling mixes them, which can brighten a weak or forbidden transition, though not one that parity forbids."]}, "run_times": {"this_property": ["HSE06 single point with band energies (20 atoms, 30 k-points, bands at 6 k-points, spin-polarised): 51 s on 16 vCPUs (AMD EPYC 9R45).", "r²SCAN+U single point with independent-particle optics, 2 runs (20 atoms, 192 k-points, spin-polarised): 43 s (1 k-point for the optics, 44 empty bands) and 18 min (76 empty bands) on 16 vCPUs (AMD EPYC).", "Together these used 5.1 vCPU-hours."]}}